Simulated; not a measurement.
{"formula": "FeOs2O8", "space_group": "P-3", "property": "magnetocrystalline anisotropy and orbital moments", "method": {"name": "r²SCAN with spin–orbit coupling, by second variation with a local stand-in for r²SCAN's exchange–correlation kernel in the spins' response", "program": "dft", "known_error": "On 20 ferromagnetic metals in our tests, given their measured structures and orders, it had the measured easy direction for 15 and the anisotropy constant within a factor of two for 10, but another order can reverse its sign."}, "notes": ["These values belong to the calculated collinear order, which may well not be the real one, and another order would have others.", "The finest k-mesh has 2,352 points, with 96 empty bands and a smearing of 0.1 eV.", "An element's sites are numbered as they come in the structure.", "The remaining notes are on the crystal's structure and ground state.", "Without a U, r²SCAN+rVV10 can turn an insulating oxide or halide with moments into a metal.", "The magnetic orders were compared without spin–orbit coupling, which is strong on Os, and can change which is lowest.", "r²SCAN+rVV10 can give a metal moments that are too large, or that the real one lacks, and can choose the wrong order."], "caution": "The crystal's structure or ground state is in some doubt; see the notes after the results.", "structure": {"cell": {"a": 5.144, "c": 6.994}, "sites": [["Fe", "1a", 0, 0, 0], ["Os", "2d", "1/3", "2/3", 0.2627], ["O", "2d", "1/3", "2/3", 0.5069], ["O", "6g", 0.0397, 0.3302, 0.1658]], "relaxed_in": "r²SCAN+rVV10", "starting_structure": "a calculated one, made by putting other elements into a structure from the Materials Project or the Crystallography Open Database and relaxing it with the learned potential PET-OMat"}, "values": {"anisotropy_constant_MJ_per_m3": null}, "ground_state": {"method": "r²SCAN+rVV10", "program": "dft", "energy_above_hull_meV_per_atom": 164, "magnetic_order": "ferrimagnetic", "kind_of_order_is_decided_in_this_method": false}, "notes_on_the_results": {"notes": ["None of the figures below is given as a value, since it is an oxide or a halide that comes out as a metal, which is often false and then spoils the anisotropy.", "Spin–orbit coupling is added to the collinear state by second variation. In r²SCAN the spin moments within atomic spheres are Fe 3.48, Os −0.34, O1 −0.09, O2 −0.03 μB. The net spin moment gives μ₀M = 0.15 T. The magnetic atoms are taken to be those of Fe.", "The easy axis comes out as c. Spins at right angles to it, along a, cost 9.56 meV per magnetic atom more, so K = 9.56 MJ/m³, to within about 0.88 from the k-points and their smearing.", "Orbital moments within atomic spheres, in second variation, with the spins along c and then along a, and positive where parallel to the atom's spin: Fe 0.085 and 0.057; Os −0.158 and −0.085; O1 −0.002 and 0.013; O2 0.012 and 0.000 μB.", "The remaining notes are on the crystal's structure and ground state.", "The magnetic order is undecided, since the lowest states are too close to rank with confidence."]}, "run_times": {"this_property": ["r²SCAN single point with force-theorem magnetic anisotropy, 2 runs (11 atoms, 294 k-points, spin-polarised): 44 s and 1.9 min (2,352-point k-mesh for the non-self-consistent bands) on 16 vCPUs (Intel Xeon).", "pymatgen, Ewald sums of magnetic dipoles: 1 s on 4 vCPUs (AMD EPYC).", "Together these used 42 vCPU-minutes."]}}